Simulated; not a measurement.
{"formula": "KNaCeF6", "space_group": "P-3", "property": "refractive index and optical absorption", "method": {"name": "r²SCAN by independent particles, moved to HSE06's gap, without excitons, local fields, phonons or spin–orbit coupling", "program": "dft", "known_error": "In our tests on 54 crystals with direct gaps over 1.2 eV, it missed the refractive index measured below the gap by 3% on average, while Abbe numbers were about a quarter too high, and absorption near the edge was often only half the measured."}, "notes": ["r²SCAN misplaces the f levels of Ce, so the transitions from or to them are unreliable.", "The onsets share the error of HSE06's gap. In our three tests on gaps that end in an empty f level, HSE06 without spin–orbit coupling lay 0 to 1.1 eV above the measured optical gap.", "The remaining notes are on the crystal's structure and ground state.", "The gap of a halide in r²SCAN is typically 25 to 35% too narrow, by our tests."], "caution": "Some of these results are doubtful; see the notes after them.", "values": {"refractive_index_at_long_wavelengths": 1.58, "electronic_permittivity": 2.51, "refractive_index_at_589_nm": 1.62, "refractive_index_at_589_nm_by_polarisation": {"across c": 1.6, "along c": 1.64}, "birefringence_at_long_wavelengths": 0.034, "birefringence_at_589_nm": 0.037, "abbe_number": 26, "onset_of_direct_absorption_at_1_per_μm_eV": 4.65, "onset_above_band_gap_eV": 0.08, "onset_of_direct_absorption_at_10_per_μm_eV": 4.75, "direct_absorption_at_589_nm_per_μm": 0, "efficiency_of_an_ideal_solar_cell_0.5_μm_thick_by_direct_absorption_percent": 0.0}, "structure": {"cell": {"a": 6.22, "c": 7.673}, "sites": [["K", "2d", "1/3", "2/3", 0.112], ["Na", "2c", 0, 0, 0.2802], ["Ce", "2d", "1/3", "2/3", 0.6196], ["F", "6g", 0.0804, 0.39, 0.404], ["F", "6g", 0.1108, 0.3853, 0.8186]], "relaxed_in": "r²SCAN", "starting_structure": "a guess, made by putting other elements into another crystal's structure, and relaxing or resizing it with learned potentials"}, "ground_state": {"method": "r²SCAN", "program": "dft", "energy_above_hull_meV_per_atom": 0, "magnetic_order": "none"}, "notes_on_the_results": {"notes": ["Every transition is moved up by 1.76 eV, which makes the least direct gap 4.61 eV, as in HSE06. The band gap in HSE06 is 4.57 eV, and without phonons nothing is absorbed between the two.", "The transition across r²SCAN's least direct gap, at Γ, is forbidden or nearly so: its Kane energy 2|p|²/m is under 0.01 eV. No transition at that point up to 3.0 eV higher has a mean Kane energy of 1 eV.", "Up to 12 eV, the mean ε₂, smoothed by 0.1 eV, has peaks of 3.5 at 4.9 eV and 0.85 at 7.3 eV.", "Spin–orbit coupling, which is left out, narrows the least direct gap by 0.15 eV, and may move the onsets by as much."]}, "run_times": {"this_property": ["HSE06 single point with band energies (18 atoms, 36 k-points, bands at 4 k-points): 82 s on 16 vCPUs (Intel Xeon).", "r²SCAN single point with independent-particle optics (18 atoms, 81 k-points, 151 bands, k·p interpolation between the k-points): 2.3 min on 4 vCPUs (Intel Xeon).", "r²SCAN single point with independent-particle optics (18 atoms, 81 k-points, 1 k-point for the optics, 53 empty bands): 51 s on 4 vCPUs (Intel Xeon).", "Together these used 35 vCPU-minutes."]}}